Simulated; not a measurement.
{"formula": "Ca2Au2BiSb", "space_group": "Pm", "property": "plasma frequency and Fermi velocity", "method": {"name": "r²SCAN+rVV10", "program": "The DFT code and BoltzTraP2 26.3.1", "known_error": "In our tests on 28 metals, its plasma frequencies missed the measured ones by 13% in the median and were mostly too high, most of all in the magnets Fe and FeSn, at 1.7 and 2.6 times the measured."}, "notes": ["BoltzTraP2 interpolated the bands from 5068 irreducible k-points. The sums over the Fermi surface are at 300 K, without spin–orbit coupling. The plasma frequency is Drude's, unscreened. All electrons are taken to have one mean free path λ, which isn't calculated. Correlations that make electrons heavier are left out."], "caution": "Some of these results are doubtful; see the notes after them.", "values": {"plasma_frequency_eV": 0.79, "rms_fermi_velocity_1e5_m_per_s": 3.81, "resistivity_times_mean_free_path_1e-16_ohm_m2": 322, "lowest_plasma_frequency_eV": 0.76, "highest_plasma_frequency_eV": 0.84, "resistivity_times_mean_free_path_along_best_axis_1e-16_ohm_m2": 285, "resistivity_times_mean_free_path_along_worst_axis_1e-16_ohm_m2": 348}, "structure": {"cell": {"a": 11.772, "b": 4.808, "c": 11.771, "beta": 109.46}, "sites": [["Ca", "1a", 0, 0, 0], ["Ca", "1a", 0.246, 0, 0.7422], ["Ca", "1a", 0.4958, 0, 0.4959], ["Ca", "1a", 0.7433, 0, 0.2464], ["Ca", "1b", 0.1206, 0.5, 0.3707], ["Ca", "1b", 0.374, 0.5, 0.1207], ["Ca", "1b", 0.6184, 0.5, 0.8683], ["Ca", "1b", 0.8723, 0.5, 0.6249], ["Au", "1a", 0.0025, 0, 0.7531], ["Au", "1a", 0.2491, 0, 0.4932], ["Au", "1a", 0.4952, 0, 0.2503], ["Au", "1a", 0.7465, 0, 0.9959], ["Au", "1b", 0.1283, 0.5, 0.1226], ["Au", "1b", 0.365, 0.5, 0.8648], ["Au", "1b", 0.6169, 0.5, 0.616], ["Au", "1b", 0.8653, 0.5, 0.3724], ["Bi", "1a", 0.4947, 0, 0.9946], ["Bi", "1a", 0.7465, 0, 0.7459], ["Bi", "1a", 0.9955, 0, 0.4968], ["Bi", "1b", 0.8718, 0.5, 0.1217], ["Sb", "1a", 0.2475, 0, 0.2462], ["Sb", "1b", 0.1224, 0.5, 0.8724], ["Sb", "1b", 0.37, 0.5, 0.6186], ["Sb", "1b", 0.6199, 0.5, 0.3711]], "relaxed_in": "r²SCAN+rVV10", "starting_structure": "a calculated one from the Open Quantum Materials Database"}, "ground_state": {"method": "r²SCAN+rVV10", "program": "dft", "energy_above_hull_meV_per_atom": 9, "magnetic_order": "none"}, "notes_on_the_results": {"notes": ["The plasma frequency is 0.84 eV along b, 0.77 at 3° from [10−1] and 0.76 at 3° from [101], with a root mean square of 0.79. On their own k-mesh, these sums have 0.043 states per eV and atom at the Fermi level.", "The resistivity times λ is 285 × 10⁻¹⁶ Ω m² along b, 340 at 2° from [10−1] and 348 at 2° from [101], with a harmonic mean of 322.", "In this method it has few carriers, whose number rests on a slight overlap of the bands, so these figures are only rough.", "The remaining notes are on the crystal's structure and ground state.", "The ground state's bands, in r²SCAN+rVV10, touch or overlap only slightly, and that functional can close a real gap.", "Spin–orbit coupling takes the ground state's density of states at the Fermi level from 0.04 to 0.07 per eV per atom."]}, "run_times": {"this_property": ["r²SCAN+rVV10 single point with band energies, 19 runs (24 atoms, 72 k-points): from 76 s (bands at 39 k-points) to 12 min (bands at 320 k-points) on 16 vCPUs (Intel Xeon), summing to 2.2 h.", "BoltzTraP2, band interpolation and Boltzmann transport, 5 runs (24 atoms, 6 bands): from 2 s (39 irreducible k-points) to 19 s (1,932 irreducible k-points) on 4 vCPUs, summing to 30 s.", "BoltzTraP2, band interpolation and Boltzmann transport (24 atoms, 6 bands, 5,068 irreducible k-points): 57 s on 32 vCPUs (AMD EPYC).", "Together these used 35 vCPU-hours."]}}